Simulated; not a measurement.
{"formula": "MnOF2", "space_group": "P2_1/c", "property": "relaxed structure and formation energy", "method": {"name": "r²SCAN", "program": "dft", "known_error": "On oxides and halides in our tests, it missed measured formation enthalpies by 0.07 eV per atom and volumes by 1% on average. Its competing phases and elements may have used any of our builds. Put on one zero, their energies agreed within 0.13 meV per atom in nine of ten, but about one magnetic run in fifty ended in another state."}, "notes": ["A learned potential took the relaxation's first steps, and DFT finished it. No distortion of lower symmetry was looked for, except any that an order of spins or orbitals brings, so the crystal may be unstable against one.", "The hull is built from a list of measured and predicted phases of these elements, in the same method. Most of those were relaxed by a learned potential and then loosely by DFT, which in a few left the potential's cell as it was.", "In our tests the cohesive energies of 22 transition metals missed by 0.4 eV per atom on average, and a compound carries its elements' errors in proportion.", "A label such as F1 counts that element's sites, in the structure's order.", "r²SCAN can choose the wrong magnetic order, or give one to a crystal that really has none."], "caution": "Some of these results are doubtful; see the notes after them.", "values": {"formation_energy_eV_per_atom": -2.162, "energy_above_hull_meV_per_atom": 238, "cohesive_energy_eV_per_atom": 4.12, "band_gap_eV": 0.72, "gap_is_direct": false, "least_direct_gap_eV": 0.74, "density_g_per_cm3": 3.55, "volume_Å3_per_atom": 12.75, "magnetic_order": "antiferromagnetic", "kind_of_order_is_decided_in_this_method": true, "net_moment_μB_per_formula_unit": 0.0, "dimensions_of_bonding": 3, "is_polar": false, "nearest_neighbours_Å": {"O–O": 1.27, "Mn–F": 1.96}, "neighbours": {"Mn": "5 F at 1.96 to 2.14 Å and 1 O at 1.99 Å [MnF₅O octahedron, angles 79 to 100°]", "O": "1 O at 1.27 Å and 1 Mn at 1.99 Å (O–O–Mn 115°)", "F1": "3 Mn (1 at 2.07, 1 at 2.13 and 1 at 2.14 Å)", "F2": "2 Mn at 1.96 and 1.99 Å (137° apart)"}, "shortest_distances_of_other_pairs_Å": {"Mn–Mn": 3.24}, "lowest_mixture_of_other_formulas": [{"formula": "MnF3", "space_group": "C2/c", "share_of_atoms": 0.667, "formation_energy_eV_per_atom": -2.842, "structure_is_from": "the Materials Project"}, {"formula": "MnO2", "space_group": "P4_2/mnm", "share_of_atoms": 0.25, "formation_energy_eV_per_atom": -2.008, "structure_is_from": "the Materials Project"}, {"formula": "O2", "space_group": "C2/m", "share_of_atoms": 0.083, "formation_energy_eV_per_atom": -0.028, "structure_is_from": "the Materials Project"}], "energy_above_that_mixture_meV_per_atom": 238}, "structure": {"cell": {"a": 7.455, "b": 4.837, "c": 5.784, "beta": 102.11}, "sites": [["Mn", "4e", 0.182, 0.0148, 0.3897], ["O", "4e", 0.4423, 0.5957, 1.003], ["F", "4e", 0.0845, 0.6601, 0.1789], ["F", "4e", 0.2415, 0.1536, 0.0964]], "relaxed_in": "r²SCAN", "before_relaxation": {"source": "a calculated one from the Alexandria database", "space_group": "P2_1/c", "cell": {"a": 7.936, "b": 4.963, "c": 5.913, "beta": 102.46}, "sites": [["Mn", "4e", 0.1719, 0.0171, 0.3851], ["O", "4e", 0.447, 0.5965, 0.9957], ["F", "4e", 0.0861, 0.6702, 0.1732], ["F", "4e", 0.2425, 0.1684, 0.1042]]}}, "notes_on_the_results": {"notes": ["In r²SCAN+U the crystal comes out ferromagnetic instead.", "Through its 1 O and 5 F, Mn shares an edge with 1 Mn, and corners with 6 Mn (Mn–F–Mn 125 to 137°).", "The formation energy is relative to antiferromagnetic δ-Mn (lower in r²SCAN than its usual form), O₂ molecules and F₂ molecules.", "Another structure of this formula, one from the Materials Project in space group P2_1/c too but with its atoms arranged differently, lies 6 meV per atom above the crystal.", "The band gap is indirect, from the zone-boundary point k = (0.5, 0, 0) to the zone-boundary point k = (0.5, 0, −0.5). The least direct gap lies at the zone-boundary point k = (0.5, 0, −0.5). Here k is in the reciprocal axes of the conventional cell.", "Without a U, the gap in r²SCAN of a compound with moments on an open d shell can be several times too narrow."]}, "run_times": {"relaxation_and_ground_state": ["The learned potential PET-OMat, first guess at the structure, which DFT may not use (16 atoms): 8 s on 4 vCPUs (AMD EPYC).", "r²SCAN single point (16 atoms, 48 k-points, spin-polarised): 12 s on 4 vCPUs (AMD EPYC).", "r²SCAN single point, 21 runs (spin-polarised): from 8 s to 29 s (both of those: 16 atoms, 150 k-points, light settings) on 16 vCPUs, summing to 5.2 min.", "r²SCAN relaxation, 7 runs (spin-polarised): from 13 s (16 atoms, 200 k-points, 2 steps) to 82 s (32 atoms, 112 k-points, 13 steps) on 16 vCPUs, summing to 5.0 min.", "r²SCAN single point with band energies, 3 runs (16 atoms, 200 k-points, spin-polarised): from 11 s (bands at 15 k-points) to 30 s (bands at 82 k-points) on 16 vCPUs (AMD EPYC), summing to 63 s.", "Together these used 3.0 vCPU-hours."]}}